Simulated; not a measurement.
{"title": "Diffusion of Rh through Ti₅Si₃, by Ti vacancies", "series": ["Guests in Ti₅Si₃, on the Ti site", "Rh in silicides, on a metal's site"], "method": "Plane-wave PAW DFT in our DFT code, in a neutral periodic cell of the ideal crystal, of fixed size, at 0 K, with no zero-point energy or spin–orbit coupling. The learned potential PET-OMat-S 1.0 proposed starting structures, and gives none of the values. r²SCAN relaxed them with quicker settings: a 2×2×2 k-mesh, a smearing of 0.2 eV, coarser grids, larger cores for a host's late metals, and plane waves that fade out around 390 eV. r²SCAN's energies are single points at those structures, on a 5×5×5 mesh (interpolated from a coarser one) with that cutoff at 450 eV and a search for lower electronic and magnetic states, and are extrapolated from a smearing of 0.1 eV to none. PBEsol, RPBE and optB86b-vdW gave single points on the coarse mesh, with spin only where r²SCAN has moments and with those structures stretched to each one's own lattice, and take r²SCAN's correction for the mesh.", "search": "The potential found 23 forms and tried 97 paths between them. r²SCAN then made 16 relaxations, screened the saddles that could matter by single points, and made 13 climbing-image elastic bands, from bent starts. No saddle's vibrations were calculated. The search allows one vacancy, within 5.7 Å of the guest, and at most one host atom on a wrong site, so it leaves out clusters of vacancies. This is diffusion through the perfect lattice, while in a real film grain boundaries are often much faster.", "definitions": "The migration barrier is the highest saddle of the lowest path found on which the guest can travel without end, over the defect's lowest form. The pair has to travel as a whole, so the vacancy must also get round the guest, or leave it and come back. A binding energy is positive where the two attract. The activation energies are the highest saddle over the lone guest on its site, with and without the cost of making the vacancy, and hold at low temperature while few guests are paired. But where a vacancy costs less than the binding energy, most guests on these sites are paired in equilibrium, so the one with equilibrium vacancies counts from the pair, and equals the migration barrier. Clusters aren't allowed for. A guest that prefers another sort of site has to pay that difference too. A removed host atom goes to a reservoir at either of two limits. Each is where the host meets that pure element (hexagonal close-packed Ti; diamond-cubic Si) or, if that comes first, where the other element's vacancies cost nothing. Each method has its own limits, which are named as in r²SCAN. These are outer bounds, which ignore antisites, the host's other compounds and any that the guest would form. A relaxation volume is by how much the defect would swell the crystal at a fixed shape (which the bulk modulus also assumes), and directions are on the conventional cell's three axes.", "known_errors": "Against measurements, the main method's activation energies with equilibrium vacancies, taken at a pure element's chemical potential or midway between the two and not at these records' narrower limits, were 51% off on average (2.25 eV, and at worst 101% too high, for Mo in MoSi₂) for 10 cases in TiC, ZrC, NbC, NiAl, MoSi₂, TiSi₂, CoSi₂ and TiN, and 9 were too high. That misses our mark for the values. The other functionals erred alike. The cell's size and the search's limits explain a part. The rest, which wasn't tested, is probably that real samples are off stoichiometry, and diffuse by clusters of defects or along boundaries. So diffusion in a real film may be many decades faster. The barrier wasn't checked apart from the other terms. In tests, a final mesh 1.6 times as dense moved 9 barriers by 0.01 eV on average (0.4% of their size, and 0.03 eV at most), and 21 vacancies' formation energies by 0.03 eV on average (1.4% of their size, and 0.13 eV at most). Cells of twice the size moved 14 barriers by 0.09 eV on average (3.0% of their size, and 0.39 eV at most), and 12 vacancies' formation energies by 0.07 eV on average (2.3% of their size, and 0.29 eV at most). VASP in our DFT code's place moved 7 barriers by 0.01 eV on average (0.3% of their size, and 0.02 eV at most), and 4 vacancies' formation energies by 0.01 eV on average (0.3% of their size, and 0.02 eV at most). The search can miss a lower path or form. Of 53 routes that a test searched again, twice as hard and with other potentials, 4 ended with a saddle or a resting form over 0.1 eV lower, and 2 with one that much higher, by up to 23% of the barrier. Binding energies are less sure in proportion. The denser mesh moved 7 of them by 0.03 eV on average (9% of their size, and 0.06 eV at most), and the larger cells moved 10 by 0.04 eV (10%, and 0.14 eV at most).", "host": {"name": "Ti₅Si₃", "structure": "Mn₅Si₃ type", "space_group": "P6_3/mcm (193)", "r²SCAN lattice constants, Å": [7.444, 7.444, 5.113], "r²SCAN bulk modulus, GPa": 148, "supercell": "144 sites, at least 12.89 Å from their images", "formation energy, eV per atom": {"r²SCAN": -0.81, "PBEsol": -0.84, "RPBE": -0.75, "optB86b-vdW": -0.78}, "r²SCAN chemical potentials, in eV from the pure elements'": {"Ti-rich": {"Ti": 0.0, "Si": -2.17}, "Si-rich": {"Ti": -1.3, "Si": 0.0}}}, "values": {"migration barrier, eV": {"r²SCAN": 2.82, "PBEsol": 2.93, "RPBE": 2.59, "optB86b-vdW": 2.75}, "vacancy's formation energy, eV": {"against pure Ti": {"r²SCAN": 2.87, "PBEsol": 3.0, "RPBE": 2.67, "optB86b-vdW": 2.83}, "Ti-rich": {"r²SCAN": 2.87, "PBEsol": 3.0, "RPBE": 2.67, "optB86b-vdW": 2.83}, "Si-rich": {"r²SCAN": 1.56, "PBEsol": 1.66, "RPBE": 1.47, "optB86b-vdW": 1.58}}, "activation energy with equilibrium vacancies, eV": {"Ti-rich": {"r²SCAN": 5.44, "PBEsol": 5.6, "RPBE": 4.99, "optB86b-vdW": 5.27}, "Si-rich": {"r²SCAN": 4.14, "PBEsol": 4.26, "RPBE": 3.79, "optB86b-vdW": 4.03}}, "binding energy of the lowest pair, eV": {"r²SCAN": 0.24, "PBEsol": 0.33, "RPBE": 0.27, "optB86b-vdW": 0.31}, "activation energy at a fixed concentration of vacancies, eV": {"r²SCAN": 2.58, "PBEsol": 2.6, "RPBE": 2.32, "optB86b-vdW": 2.44}, "the path's highest hop that moves the guest": {"in which": "the guest moves 3.05 Å", "its top over the lowest pair, eV": {"r²SCAN": 2.82, "PBEsol": 2.93, "RPBE": 2.53, "optB86b-vdW": 2.75}}, "directions": "That barrier is for travel along [0 0 1] or any equivalent. A vacancy that goes further than 5.7 Å from the guest wasn't tried, and might open more directions at that barrier.", "migration barrier in all three dimensions (an upper bound), eV": {"r²SCAN": 3.48, "PBEsol": 3.5, "RPBE": 3.11, "optB86b-vdW": 3.33}, "agreement": "r²SCAN, PBEsol, RPBE and optB86b-vdW put the migration barrier from 2.59 to 2.93 eV, a spread of 12% of r²SCAN's value."}, "rates": {"about": "Each is log₁₀ of a rate in s⁻¹, as ν exp(−E/kT) with that functional's energy. ν is 3.5 THz, the frequency in a sine-shaped well of the limiting hop's r²SCAN height, length and mass. That leaves out the entropy and the number of equivalent hops, which can add two or more decades, and an error of 0.1 eV is 0.75 decades at 400 °C.", "one pair's passages over the highest saddle": {"100 °C": {"r²SCAN": -25.5, "PBEsol": -27.0, "RPBE": -22.4, "optB86b-vdW": -24.6}, "400 °C": {"r²SCAN": -8.6, "PBEsol": -9.4, "RPBE": -6.8, "optB86b-vdW": -8.1}, "800 °C": {"r²SCAN": -0.7, "PBEsol": -1.2, "RPBE": 0.4, "optB86b-vdW": -0.4}}}, "the lowest form, in r²SCAN": {"form": "The guest is on a site of Ti, 0.11 Å from its centre. Empty site: Ti (2.4 Å from the guest).", "guest's nearest atoms' distances, Å": {"Si": [2.5, 2.5, 2.5, 2.62, 2.62, 2.62], "Ti": [2.61, 3.11, 3.11, 3.11, 3.18, 3.18, 3.18]}, "guest's moment, μB": 0.01, "relaxation volume, Å³": -12.1, "atoms around the guest (x y z from it, Å)": "Si -0.76 2.09 -1.15; Si 2.19 -0.39 -1.15; Si -1.43 -1.70 -1.15; Ti 0.00 0.00 2.61; Si 0.79 2.13 1.30; Si -2.24 -0.38 1.30; Si 1.45 -1.75 1.30; Ti 1.90 2.16 -1.17; Ti 0.92 -2.73 -1.18; Ti -2.83 0.57 -1.17; Ti 2.81 0.54 1.39; Ti -1.87 2.16 1.39; Ti -0.94 -2.70 1.39"}, "the highest saddle, in r²SCAN": {"on a hop in which": "the guest moves 3.05 Å", "guest's nearest atoms' distances, Å": {"Si": [2.26, 2.31, 2.39], "Ti": [2.56, 2.7]}, "guest's moment, μB": 0.0, "relaxation volume, Å³": 0.8, "atoms around the guest (x y z from it, Å)": "Si 0.08 1.11 1.97; Si -1.73 1.03 -1.12; Si 1.53 -1.58 -0.94; Ti -0.74 -1.15 -2.17; Ti 2.09 -0.59 1.60; Ti -0.70 -1.21 2.67; Ti -0.70 2.99 0.29; Ti -2.54 0.95 1.47; Si 0.73 -2.95 1.48"}, "path": {"about": "Energies here are r²SCAN's with the quicker settings, over form A, which is the lowest with the final ones. These hops can be repeated without end, and each round advances the guest by 2.56 Å along [0 0 1] on average.", "forms": {"A": {"energy, eV": 0.0, "form": "The guest is on a site of Ti, 0.11 Å from its centre. Empty site: Ti (2.4 Å from the guest)."}, "B": {"energy, eV": 0.45, "form": "The guest is on a site of Ti, 0.18 Å from its centre. Empty site: Ti (3.0 Å from the guest)."}, "C": {"energy, eV": 0.77, "form": "The guest is on a site of Ti, 0.03 Å from its centre. Empty site: Ti (3.1 Å from the guest)."}}, "hops": [{"from": "B", "to": "C", "in which": "the guest moves 3.05 Å", "top, eV": 2.84}, {"from": "C", "to": "C", "in which": "an atom of Ti moves 3.23 Å", "top, eV": 2.78}, {"from": "C", "to": "B", "in which": "the guest moves 3.05 Å", "top, eV": 2.84}, {"from": "B", "to": "B", "in which": "an atom of Ti moves 2.27 Å", "top, eV": 2.11}]}, "run_times": ["r²SCAN relaxation of the perfect supercell, in our DFT code (144 atoms): 132 s on 16 vCPUs (AMD EPYC).", "r²SCAN single points at the full cutoff, on the fine mesh with a search for lower electronic states, and on the coarse mesh, in our DFT code, 2 runs (143 to 144 atoms): 1,451 to 4,304 s each on 32 vCPUs (AMD EPYC).", "single points in PBEsol, RPBE, optB86b-vdW, in our DFT code, 2 runs (143 to 144 atoms): 262 to 1,807 s each on 8 vCPUs (AMD EPYC).", "relaxations of a reference crystal or molecule in each functional, in our DFT code, 8 runs (1 to 16 atoms): 6 to 35 s each on 8 vCPUs (AMD EPYC).", "a search for forms and paths with the learned potential PET-OMat-S 1.0, which only proposes structures (143 atoms): 1,033 s on 8 vCPUs (AMD EPYC).", "a stretch of the search for the lowest path, which is many r²SCAN relaxations and elastic bands, in our DFT code (143 atoms): 1,479 s on one H100.", "r²SCAN single points at the full cutoff, on the fine mesh with a search for lower electronic states, and on the coarse mesh, in our DFT code, 6 runs (143 to 144 atoms): 146 to 244 s each on one H100.", "single points in PBEsol, RPBE, optB86b-vdW, in our DFT code, 2 runs (143 to 144 atoms): 41 to 178 s each on one H100.", "a search for single sites' forms with the learned potential PET-OMat-S 1.0, which only proposes structures, 2 runs (143 to 144 atoms): 131 to 348 s each on 4 vCPUs (AMD EPYC, Intel Xeon).", "r²SCAN relaxations of one site, in our DFT code, 2 runs (143 to 144 atoms): 1,245 to 1,267 s each on 8 vCPUs (AMD EPYC, Intel Xeon)."]}